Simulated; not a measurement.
{"formula": "C10H6N6O3", "space_group": "P-1", "property": "Bader charges", "method": {"name": "r²SCAN+rVV10, with Bader's analysis of the density", "program": "our DFT code", "known_error": "In our tests on over 100 crystals, our DFT code's and VASP's mean charges of an element differed by 0.01 e in the median, and by about 0.3 e at most, in perchlorates, where our DFT code's match a calculation with all the electrons."}, "notes": ["Sites are numbered by element in the order of the structure's list, and are given only where an element's atoms differ by 0.05 e or more.", "A Bader charge is not an oxidation state: in a salt it's usually smaller, and in an alloy it also counts how the atoms share the space.", "Our own script averages the atoms' charges, and gives any maximum of the density on a bond between two like atoms of a non-metal or metalloid to those atoms.", "The remaining notes are on the crystal's structure and ground state.", "In a crystal of molecules, the gap in r²SCAN+rVV10 was typically 35 to 45% narrower than by G₀W₀ in our tests."], "structure": {"cell": {"a": 5.549, "b": 5.42, "c": 17.354, "alpha": 89.04, "beta": 93.35, "gamma": 90.47}, "sites": [["C", "2i", 0.0352, 0.4897, 0.1744], ["C", "2i", 0.1081, 0.4687, 0.0997], ["C", "2i", 0.1519, 0.6524, 0.2254], ["C", "2i", 0.2197, 0.452, 0.5844], ["C", "2i", 0.2943, 0.6165, 0.0747], ["C", "2i", 0.3378, 0.8011, 0.2011], ["C", "2i", 0.3574, 0.1265, 0.3], ["C", "2i", 0.406, 0.7839, 0.1249], ["C", "2i", 0.4472, 0.7566, 0.6635], ["C", "2i", 0.4519, 0.5444, 0.6122], ["H", "2i", 0.0202, 0.3373, 0.0608], ["H", "2i", 0.0442, 0.5225, 0.5967], ["H", "2i", 0.1112, 0.6241, 0.8064], ["H", "2i", 0.1039, 0.6621, 0.2848], ["H", "2i", 0.1648, 0.1483, 0.3031], ["H", "2i", 0.3493, 0.6098, 0.0161], ["O", "2i", 0.2922, 0.1278, 0.9569], ["O", "2i", 0.3542, 0.5487, 0.403], ["O", "2i", 0.4078, 0.8359, 0.8841], ["N", "2i", 0.2225, 0.2573, 0.541], ["N", "2i", 0.2391, 0.0908, 0.5041], ["N", "2i", 0.2418, 0.8605, 0.6873], ["N", "2i", 0.2982, 0.0308, 0.7367], ["N", "2i", 0.4165, 0.0487, 0.9069], ["N", "2i", 0.4568, 0.961, 0.2548]], "relaxed_in": "r²SCAN+rVV10", "starting_structure": "a measured one from the Crystallography Open Database"}, "values": {"mean_charges_e": {"C": 0.3, "H": 0.14, "O": -0.72, "N": -0.28}, "charges_of_unlike_sites_e": {"C1": -0.01, "C2": 0.02, "C3": 0.02, "C4": 0.35, "C5": 0.04, "C6": 0.39, "C7": 0.43, "C8": 0.26, "C9": 0.46, "C10": 1.06, "H1": 0.1, "H2": 0.2, "H3": 0.1, "H4": 0.11, "H5": 0.2, "H6": 0.12, "O1": -0.48, "O2": -1.21, "O3": -0.48, "N1": -0.58, "N2": 0.16, "N3": -0.63, "N4": -0.08, "N5": 0.38, "N6": -0.92}, "mean_basin_volumes_Å3": {"C": 10.1, "H": 5.5, "O": 16.6, "N": 12.3}}, "ground_state": {"method": "r²SCAN+rVV10", "program": "our DFT code", "energy_above_hull_meV_per_atom": 475, "magnetic_order": "none"}, "notes_on_the_results": {"notes": ["The remaining notes are on the crystal's structure and ground state.", "Its volume ends 9% smaller than in the measured structure from which it began. The calculation leaves out thermal and zero-point expansion."]}, "run_times": {"this_property": ["Our DFT code, r²SCAN+rVV10 single point with Bader charges (50 atoms, 84 k-points): 51 s on 16 vCPUs (Intel Xeon)."]}}